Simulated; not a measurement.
{"formula": "YRh3SiB", "space_group": "P-6m2", "property": "electric field gradients and quadrupole couplings", "method": {"name": "r²SCAN", "program": "dft", "known_error": "In our tests on 74 crystals, 83 quadrupole couplings of various elements lay typically 10% from the measured ones, and within 25% four times in five, though small ones can be far off."}, "notes": ["The gradients are for atoms at rest. Vzz is the tensor's principal value of largest size. A coupling is the size of eQVzz/h, for the isotope's tabulated quadrupole moment Q (Stone, IAEA, INDC(NDS)-0833, 2021)."], "caution": "Some of these results are doubtful; see the notes after them.", "values": {"sites": {"Y": {"Vzz_1e21_V_per_m2": 4.82, "asymmetry": 0.0}, "Rh": {"Vzz_1e21_V_per_m2": 5.75, "asymmetry": 0.32}, "Si": {"Vzz_1e21_V_per_m2": -2.54, "asymmetry": 0.0}, "B": {"Vzz_1e21_V_per_m2": -0.73, "asymmetry": 0.0, "Vzz_axis": "along c", "isotope": "11B", "quadrupole_coupling_size_MHz": 0.714, "highest_NQR_line_MHz": 0.357}}}, "structure": {"cell": {"a": 5.465, "c": 3.383}, "sites": [["Y", "1a", 0, 0, 0], ["Rh", "3k", 0.5065, 0.4935, 0.5], ["Si", "1c", "1/3", "2/3", 0], ["B", "1e", "2/3", "1/3", 0]], "relaxed_in": "r²SCAN", "starting_structure": "a calculated one from the Materials Project"}, "ground_state": {"method": "r²SCAN", "program": "dft", "energy_above_hull_meV_per_atom": 81, "magnetic_order": "none"}, "notes_on_the_results": {"notes": ["By Löwdin's projections, B's p orbital along the axis of Vzz holds 0.89 electrons, and the two across it 0.80 each on average. These counts move charge from anions to cations, so they compare only between sites with like neighbours, and to about 0.03 electron. In our tests an imbalance of under 0.2 electron followed the gradient poorly.", "At Y, Rh and Si, a coarser mesh of k-points may change the gradient by up to a quarter, or by 0.04 × 10²¹ V/m² where it is small."]}, "run_times": {"this_property": ["r²SCAN single point with electric field gradients, 2 runs (6 atoms): 22 s (2,736 k-points) and 36 s (5,400 k-points) on 4 vCPUs (Intel Xeon).", "r²SCAN single point (6 atoms, 1,215 k-points): 27 s on 4 vCPUs (Intel Xeon).", "Together these used 5.7 vCPU-minutes."]}}